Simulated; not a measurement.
{"formula": "La3RhCu", "space_group": "P2_1/c", "property": "orbital make-up of the electronic states", "method": {"name": "r²SCAN, with Löwdin's projections of the states", "program": "our DFT code", "known_error": "In our tests on 61 crystals, our DFT code and VASP agreed within 0.05 eV on a centre and 1 point on a share nine times in ten, but another choice of orbitals often changes a share by 10 to 60% of itself, and typically moves a centre by 0.1 eV, or by 0.3 for an early metal's d and 0.7 for a metal's p."}, "notes": ["Our DFT code projects the states on free atoms' orbitals, made orthogonal by Löwdin's method, and our own script averages over energy, so counts and shares are approximate.", "A shell's centre is the mean energy of the middle 80% of its filled states, over all its element's atoms, and its marks are the means around their 10% and 90% points. Its count includes its share of the bonds, so a formally empty shell has one too.", "Energies are from the Fermi level, and states are counted down to −12 eV, or −17 for La 5d. A shell may have gaps between its marks, so its centre is a mean and needn't be a level. Weight in a distant band can pull a mark far out, and the centre too.", "Densities of states are of both spins, and are converged to about 5%, except beside narrow peaks and in dips. Those at the Fermi level are averaged over about 0.1 eV, so beside a steep edge they take in its tail.", "The rest of the states lies in shells that aren't named, such as most elements' outer s, or in no orbital, as between the atoms. Most metals' empty p shells aren't projected on, so their neighbours' counts and shares take in part of that weight.", "The d shell of La is wide enough to take in part of the neighbours' states, so its weight in the filled states and at the Fermi level can be too high.", "The f shell of La is empty in the free atom, so its count is mixed in from other states, and its weight in the filled states and at the Fermi level depends much on the projection."], "structure": {"cell": {"a": 9.079, "b": 7.444, "c": 8.599, "beta": 105.81}, "sites": [["La", "4e", 0.0461, 0.0105, 0.2271], ["La", "4e", 0.2919, 0.6515, 0.1139], ["La", "4e", 0.3438, 0.1741, 1.0023], ["Rh", "4e", 0.0623, 0.1935, 0.5205], ["Cu", "4e", 0.4179, 0.5378, 0.8441]], "relaxed_in": "r²SCAN", "starting_structure": "a calculated one from the Alexandria database"}, "values": {"filled_shells": {"La 5d": {"electrons_per_atom": 2.2, "centre_eV": -1.69, "lower_mark_eV": -3.5, "upper_mark_eV": -0.2}, "La 4f": {"electrons_per_atom": 0.2, "centre_eV": -1.76, "lower_mark_eV": -3.3, "upper_mark_eV": -0.2}, "Rh 4d": {"electrons_per_atom": 8.3, "centre_eV": -2.66, "lower_mark_eV": -3.4, "upper_mark_eV": -1.8}, "Cu 3d": {"electrons_per_atom": 9.7, "centre_eV": -3.27, "lower_mark_eV": -3.6, "upper_mark_eV": -2.9}}, "states_at_the_fermi_level_per_eV_per_atom": 0.82, "mean_states_per_eV_per_atom_in_ranges_from_the_fermi_level": {"−1.5 to 0 eV": 0.74, "−0.3 to 0 eV": 0.84, "0 to 0.3 eV": 0.9, "0 to 1.5 eV": 1.22}, "shares_at_the_fermi_level_percent": {"La 5d": 70, "La 4f": 7, "Rh 4d": 4, "Cu 3d": 2, "the rest": 17}, "states_at_the_fermi_level_per_eV_per_atom_of_its_element": {"La 5d": 0.96, "La 4f": 0.092, "Rh 4d": 0.18, "Cu 3d": 0.07}}, "ground_state": {"method": "r²SCAN", "program": "our DFT code", "energy_above_hull_meV_per_atom": 34, "magnetic_order": "none"}, "notes_on_the_results": {"notes": ["Within 1.5 eV of the Fermi level the density of states, per eV and atom and averaged over about 0.1 eV, is highest (1.57) at +1.15 eV. Within 1.5 eV of the Fermi level it is lowest (0.56) at −0.95 eV."]}, "run_times": {"this_property": ["Our DFT code, r²SCAN single point with density of states (20 atoms, 100 k-points, 576-point k-mesh for the density of states): 3.4 min on 16 vCPUs (Intel Xeon)."]}}